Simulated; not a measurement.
{"formula": "NpBPO", "space_group": "Pmc2_1", "property": "electric field gradients and quadrupole couplings", "method": {"name": "r²SCAN", "program": "dft", "known_error": "In our tests on 74 crystals, none a known magnet or with a U, 83 quadrupole couplings lay typically 10% from the measured ones, but small ones can be far off, and in four salts with nearly degenerate d orbitals Fe's Mössbauer splittings were mostly 1.6 to 3 times too large."}, "notes": ["The gradients are for atoms at rest. Vzz is the tensor's principal value of largest size. A coupling is the size of eQVzz/h, for the isotope's tabulated quadrupole moment Q (Stone, IAEA, INDC(NDS)-0833, 2021).", "Spin–orbit coupling is left out, which can move the gradients at and beside Np. In our tests it moved some heavy elements' by next to nothing, and Bi's in Bi₂Se₃ by over half.", "The remaining notes are on the crystal's structure and ground state.", "A partly filled 5f shell has several states in r²SCAN, and a calculation can end in one that is up to 0.1 eV per atom above the lowest, with another gap and another ranking of the magnetic orders. In our tests, r²SCAN's volumes for metals with moments on uranium, plutonium or americium ran from 6% too small to 15% too large. An order of the 5f electrons can distort a crystal far more here than it really does: in our tests it strained a cubic one by 3.5%.", "The ground state's moments on neptunium are the spins alone, without the orbital moments that spin–orbit coupling brings. The real moments on neptunium, and their order, may be quite different, and in many such metals they vanish.", "DFT can miss strong correlation in the 5f bands of neptunium, so the real states at the Fermi level may be quite different.", "r²SCAN can give a metal moments that are too large, or that the real one lacks, and can choose the wrong order."], "caution": "Some of these results are doubtful; see the notes after them.", "values": {"sites": {"Np": {"Vzz_1e21_V_per_m2": null}, "B": {"Vzz_1e21_V_per_m2": 1.58, "asymmetry": 0.41, "Vzz_axis": "along c", "isotope": "11B", "quadrupole_coupling_size_MHz": 1.56, "highest_NQR_line_MHz": 0.799}, "P": {"Vzz_1e21_V_per_m2": 4.41, "asymmetry": 0.63}, "O": {"Vzz_1e21_V_per_m2": 5.92, "asymmetry": 0.63, "isotope": "17O", "quadrupole_coupling_size_MHz": 3.66, "highest_NQR_line_MHz": 1.03}}}, "structure": {"cell": {"a": 3.284, "b": 7.024, "c": 5.806}, "sites": [["Np", "2a", 0, 0.2371, 0], ["B", "2b", 0.5, 0.3337, 0.4478], ["P", "2a", 0, 0.1847, 0.4896], ["O", "2b", 0.5, 0.4718, 0.9384]], "relaxed_in": "r²SCAN", "starting_structure": "a calculated one from the Open Quantum Materials Database"}, "ground_state": {"method": "r²SCAN", "program": "dft", "energy_above_hull_meV_per_atom": 522, "magnetic_order": "antiferromagnetic"}, "notes_on_the_results": {"notes": ["In 10²¹ V/m², Vzz comes out as −39.2 (asymmetry 0.72) at Np. That isn't given as a value, since the f shell may be partly filled, and this calculation can't be relied on for which of its orbitals are filled.", "By Löwdin's projections, B's p orbital along the axis of Vzz holds 0.70 electrons, and the two across it 0.77 each on average. These counts move charge from anions to cations, so they compare only between sites with like neighbours, and to about 0.03 electron. In our tests an imbalance of under 0.2 electron followed the gradient poorly.", "At P and O, a coarser mesh of k-points may change the gradient by up to a quarter, or by 0.04 × 10²¹ V/m² where it is small.", "The gradients are those of the magnetic state, whose order, uneven filling of the orbitals or slight distortion can give a site a gradient or an asymmetry that the structure's symmetry forbids. Where it makes a site's atoms differ, the largest is given. Vzz runs from +1.50 to +1.58 at B. An NQR line leaves out the hyperfine field of that order, which would split it.", "The remaining notes are on the crystal's structure and ground state.", "In its magnetic order, a distortion shifts atoms by up to 0.03 Å, which is averaged out in the structure that is given.", "The ground state's bands, in r²SCAN, touch or overlap only slightly, and that functional can close a real gap."]}, "run_times": {"this_property": ["r²SCAN single point with electric field gradients, 2 runs (32 atoms, spin-polarised): 8.1 min (120 k-points) and 21 min (192 k-points) on 16 vCPUs (Intel Xeon).", "r²SCAN single point (32 atoms, 168 k-points, spin-polarised): 14 min on 16 vCPUs (Intel Xeon).", "Together these used 12 vCPU-hours."]}}